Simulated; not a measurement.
{"material": "amorphous SiO₂/largely crystalline HfO₂ with an oxide layer of 50% Ge and 50% La, at 3.6×10¹⁴ cations/cm²", "family": "thinner and thicker dipole layers between amorphous silica and largely crystalline hafnia", "design": {"dopant": "La", "codopant": "Ge", "share": 50, "cations": 4}, "added_cations_1e14_per_cm2": {"Ge": 1.81, "La": 1.81}, "method": "Learned potentials made this structure. NEP89 quenched the two films, and PET-MAD relaxed them, and then, with every mass set to 25 u, melted the middle of the stack at 5000 K, held it at 3200 K for 4.5 ps, cooled it to 1400 K in 9 ps and then to 100 K, and relaxed it. r²SCAN at 500 eV (PAW, Γ point, dipole correction) then relaxed it for up to 12 steps, towards 0.12 eV/Å. Atoms tagged 0 stayed where the potentials put them, and those tagged 2 moved as one body. The undoped stacks' and crystalline oxides' values were calculated beforehand in the DFT code, with the same PAW files. A threshold shift is the vacuum step of a blank, which is the same stack with a layer of HfO₂, less this stack's. The blank's layer has as many cations as this one. What HSE06 adds to the blank is taken from a blank with eight. No cell was tested for whether bonds still join the silica to the hafnia.", "check_against_measurements": "At this dose the method failed its check. With La, Al and Y, mean shifts from the blank were 0.165 V off, where predicting no shift gives 0.166, though the three came out in the measured order. From the stack with no layer, which wasn't the check's zero, they were 0.05 V off. The measured values were interpolated or scaled from other doses, and the other elements and quantities are unchecked at this one. No measured shift was compared for Ge. Measured with La alone, in other stacks: −55 mV for each 10¹⁴/cm² (Suarez-Segovia et al., IEEE Electron Device Letters), and −0.35 V from a cap of unknown dose (Sato et al., VLSI Symposium 2008).", "limits": "There is no silicon channel, gate metal or fixed charge, and the layer was put at the interface by hand. The potentials have no explicit long-range electrostatics. PET-MAD's energies favour large dipoles more than r²SCAN's do, so it probably exaggerates differences between layers. The slab's free faces can set its gap. The melt's height is fixed by an assumed volume for each oxide, which the added thickness mostly repeats.", "note": "This is one small glass. Its step scatters from glass to glass by 0.6 to 1.2 V, depending on the layer, so only the mean of many is a prediction. A state's shares are as the DFT code divides it among the atoms, and another division would give other shares.", "zero_of_the_shifts": "The blank only adds HfO₂ to HfO₂, which should shift nothing, yet its vacuum step lies 0.21 ± 0.05 V from that of the stack with no layer, for an unknown cause. So the zero of these shifts is unsure by about that much, and those from the blank were mostly more negative than the measured ones.", "threshold_shift_of_all_cells_V": {"mean": -0.225, "standard_error": 0.069, "cells": 127, "mean_from_the_stack_with_no_layer": -0.007}, "r2SCAN": {"vacuum_step_hafnia_less_silica_eV": -0.933, "slab_gap_eV": 4.265, "highest_filled_state_shares": {"Si": 0.0, "O": 0.96, "Hf": 0.04, "Ge": 0.0, "La": 0.0}, "lowest_empty_state_shares": {"Si": 0.02, "O": 0.55, "Hf": 0.26, "Ge": 0.08, "La": 0.09}, "threshold_shift_V": -0.299, "largest_force_left_eV_per_angstrom": 0.054, "dopants": {"Ge": {"effective_coordination_number": 3.96, "oxygen_bond_angstrom": 1.765, "share_of_its_oxygens_on_Si": 0.0, "share_of_its_oxygens_on_Hf": 0.88}, "La": {"effective_coordination_number": 4.19, "oxygen_bond_angstrom": 2.359, "share_of_its_oxygens_on_Si": 0.5, "share_of_its_oxygens_on_Hf": 0.5}}, "Si_O_Si_bridges": 46, "oxygens_on_one_Si": 4, "O_O_bonds": 0}, "structure_from_the_learned_potentials": {"cell_angstrom": [10.5, 10.5, 28.0], "elements": "Si Si O O Si O Si O Si Si O O O O O O Si O O Si O O Si O O O O O Si O O O O Si O O Si Si O O Si O Si Si O O Si Si O O O O O O Si O O O O O O O Si O O Si O Si Si O O Si O O O Hf Hf O Hf Hf O Hf Hf O O O O O O Hf O O O O O O O O O Hf Hf O O O Hf Hf O O O Hf O O O O Hf O Hf O O Hf Hf O Hf Hf Hf Hf O O O O O Hf O Hf O O O O O Hf O O O Hf O O O O O Ge La O O Ge La", "tags": "10101111000111100010000110110000000110011110001110101001110001100001000111221222111212212211122122212112111212222121112212112121112222112121112211111111111", "positions_angstrom": [[0.432, 4.001, 11.753], [3.743, 7.962, 6.155], [9.518, 7.819, 12.812], [6.683, 7.696, 8.05], [9.037, 6.414, 11.904], [1.176, 7.786, 9.504], [6.016, 9.588, 12.038], [2.72, 5.63, 9.208], [7.82, 4.75, 7.208], [2.595, 2.684, 7.485], [5.491, 1.182, 6.322], [4.031, 1.569, 14.688], [5.146, 5.473, 12.97], [2.251, 0.59, 12.82], [5.882, 9.841, 10.434], [7.615, 5.301, 8.727], [2.109, 6.927, 8.465], [10.08, 1.79, 8.321], [6.027, 6.62, 10.479], [6.416, 6.373, 8.935], [4.412, 10.348, 8.284], [3.906, 3.559, 7.804], [4.159, 0.345, 6.747], [7.629, 9.73, 12.363], [5.584, 8.1, 12.518], [9.396, 4.462, 7.045], [6.306, 2.823, 11.838], [4.359, 1.452, 10.434], [6.806, 7.455, 6.438], [1.114, 6.364, 7.333], [6.284, 1.548, 8.818], [2.072, 2.208, 8.921], [2.573, 7.153, 5.303], [4.028, 4.717, 8.925], [5.128, 5.672, 8.272], [0.164, 3.512, 10.225], [10.061, 8.032, 9.581], [6.64, 1.864, 7.253], [7.368, 5.939, 6.183], [3.85, 2.661, 12.536], [0.775, 1.048, 12.288], [1.779, 4.764, 12.094], [9.198, 9.382, 12.133], [9.496, 8.738, 6.51], [3.752, 9.564, 5.855], [1.523, 3.654, 6.811], [3.741, 1.118, 13.175], [0.592, 2.11, 9.53], [4.482, 4.094, 10.328], [0.493, 5.216, 5.115], [7.546, 6.253, 12.469], [6.892, 3.44, 6.975], [0.429, 2.601, 12.661], [9.544, 8.254, 8.072], [1.056, 6.641, 5.741], [9.31, 6.797, 10.352], [9.616, 9.255, 10.567], [0.698, 0.97, 10.668], [3.296, 7.754, 7.72], [2.926, 1.389, 6.594], [8.011, 1.134, 6.855], [3.361, 9.585, 15.576], [4.844, 2.806, 11.205], [10.473, 7.84, 5.558], [5.292, 7.533, 5.823], [9.605, 1.288, 6.827], [10.063, 10.273, 6.445], [5.251, 0.499, 9.495], [0.107, 3.94, 6.107], [7.954, 8.522, 5.968], [10.096, 2.412, 5.719], [5.967, 6.549, 12.117], [0.746, 2.31, 19.141], [5.85, 7.016, 16.271], [1.986, 4.07, 21.068], [8.705, 0.569, 22.45], [7.286, 2.434, 17.579], [4.704, 7.574, 20.874], [3.458, 0.571, 22.459], [6.119, 2.32, 21.349], [3.809, 2.767, 17.339], [9.811, 7.62, 15.138], [4.122, 7.89, 16.236], [9.956, 4.073, 20.863], [1.629, 2.771, 15.318], [9.955, 0.572, 20.867], [4.754, 2.324, 22.826], [5.629, 9.574, 16.916], [4.704, 0.574, 20.871], [0.872, 5.821, 21.349], [0.162, 7.476, 17.079], [0.171, 5.588, 14.885], [8.326, 8.912, 15.575], [9.953, 7.572, 20.864], [1.985, 7.573, 21.069], [0.323, 0.725, 17.031], [10.003, 2.323, 22.824], [7.563, 9.322, 22.873], [7.562, 5.817, 22.878], [4.46, 0.777, 16.436], [6.119, 9.321, 21.351], [0.988, 4.276, 17.393], [2.752, 8.048, 17.697], [2.312, 2.321, 22.885], [9.67, 7.48, 18.843], [9.842, 0.743, 18.771], [0.617, 5.979, 19.247], [2.313, 9.322, 22.884], [0.211, 9.336, 19.012], [3.457, 7.571, 22.461], [7.234, 0.571, 21.058], [4.704, 4.078, 20.874], [1.984, 0.571, 21.071], [8.414, 3.656, 14.288], [0.872, 2.32, 21.353], [6.005, 2.417, 19.124], [7.009, 6.068, 17.506], [2.761, 0.505, 17.534], [10.004, 9.317, 22.824], [8.708, 7.567, 22.45], [9.971, 4.087, 18.75], [7.561, 2.318, 22.872], [1.512, 9.512, 16.831], [1.912, 6.089, 17.539], [0.871, 9.32, 21.352], [1.796, 2.342, 17.172], [7.235, 4.071, 21.059], [8.044, 0.318, 17.781], [4.99, 0.117, 12.793], [8.687, 5.68, 18.695], [7.231, 7.569, 21.066], [3.457, 4.071, 22.46], [10.003, 5.818, 22.821], [8.707, 4.068, 22.448], [5.966, 5.711, 19.195], [6.3, 1.624, 16.08], [4.754, 5.822, 22.835], [9.732, 5.013, 12.191], [2.311, 5.822, 22.88], [4.796, 4.071, 18.7], [3.295, 5.317, 18.577], [7.808, 8.079, 18.122], [4.756, 9.323, 22.83], [6.117, 5.818, 21.357], [8.729, 2.444, 19.055], [2.984, 6.276, 15.764], [0.733, 8.93, 15.104], [8.401, 6.081, 15.882], [6.275, 4.198, 17.117], [9.291, 4.592, 15.42], [2.468, 4.453, 14.167], [10.15, 10.486, 12.82], [9.031, 3.588, 16.893], [7.382, 9.382, 16.957], [6.275, 3.524, 13.966]]}, "structure_after_r2SCAN": {"cell_angstrom": [10.5, 10.5, 28.0], "elements": "Si Si O O Si O Si O Si Si O O O O O O Si O O Si O O Si O O O O O Si O O O O Si O O Si Si O O Si O Si Si O O Si Si O O O O O O Si O O O O O O O Si O O Si O Si Si O O Si O O O Hf Hf O Hf Hf O Hf Hf O O O O O O Hf O O O O O O O O O Hf Hf O O O Hf Hf O O O Hf O O O O Hf O Hf O O Hf Hf O Hf Hf Hf Hf O O O O O Hf O Hf O O O O O Hf O O O Hf O O O O O Ge La O O Ge La", "tags": "10101111000111100010000110110000000110011110001110101001110001100001000111221222111212212211122122212112111212222121112212112121112222112121112211111111111", "positions_angstrom": [[0.492, 4.046, 11.722], [3.743, 7.962, 6.155], [9.678, 7.928, 12.765], [6.683, 7.696, 8.05], [9.146, 6.517, 11.909], [1.205, 7.828, 9.488], [6.078, 9.631, 12.014], [2.722, 5.629, 9.204], [7.82, 4.75, 7.208], [2.595, 2.684, 7.485], [5.491, 1.182, 6.322], [4.595, 1.746, 14.6], [5.258, 5.519, 12.963], [2.349, 0.745, 12.981], [5.926, 9.844, 10.408], [7.615, 5.301, 8.727], [2.109, 6.927, 8.465], [10.08, 1.79, 8.321], [6.073, 6.651, 10.484], [6.416, 6.373, 8.935], [4.412, 10.348, 8.284], [3.906, 3.559, 7.804], [4.159, 0.345, 6.747], [7.699, 9.787, 12.331], [5.661, 8.145, 12.538], [9.396, 4.462, 7.045], [6.391, 2.799, 11.778], [4.377, 1.468, 10.421], [6.806, 7.455, 6.438], [1.114, 6.364, 7.333], [6.284, 1.548, 8.818], [2.072, 2.208, 8.921], [2.573, 7.153, 5.303], [4.028, 4.717, 8.925], [5.128, 5.672, 8.272], [0.129, 3.508, 10.224], [10.093, 8.095, 9.573], [6.64, 1.864, 7.253], [7.368, 5.939, 6.183], [3.922, 2.731, 12.496], [0.881, 1.144, 12.352], [1.875, 4.794, 11.884], [9.282, 9.477, 12.106], [9.496, 8.738, 6.51], [3.752, 9.564, 5.855], [1.523, 3.654, 6.811], [3.89, 1.231, 13.231], [0.598, 2.114, 9.546], [4.544, 4.11, 10.312], [0.493, 5.216, 5.115], [7.654, 6.371, 12.467], [6.892, 3.44, 6.975], [0.472, 2.688, 12.686], [9.544, 8.254, 8.072], [1.056, 6.641, 5.741], [9.336, 6.876, 10.345], [9.681, 9.35, 10.533], [0.812, 1.024, 10.728], [3.296, 7.754, 7.72], [2.926, 1.389, 6.594], [8.011, 1.134, 6.855], [3.918, 9.879, 15.453], [4.916, 2.814, 11.176], [10.473, 7.84, 5.558], [5.292, 7.533, 5.823], [9.605, 1.288, 6.827], [10.063, 10.273, 6.445], [5.256, 0.499, 9.492], [0.107, 3.94, 6.107], [7.954, 8.522, 5.968], [10.096, 2.412, 5.719], [6.077, 6.607, 12.116], [1.406, 2.613, 19.012], [6.372, 7.297, 16.249], [2.689, 4.37, 20.949], [9.409, 0.869, 22.33], [7.928, 2.73, 17.447], [5.407, 7.875, 20.755], [4.162, 0.871, 22.34], [6.823, 2.621, 21.23], [4.449, 2.995, 17.266], [10.373, 7.881, 15.03], [4.657, 8.131, 15.995], [10.66, 4.374, 20.744], [2.342, 3.081, 15.152], [10.658, 0.872, 20.748], [5.458, 2.625, 22.706], [6.252, 9.868, 16.788], [5.408, 0.875, 20.752], [1.576, 6.121, 21.23], [0.754, 7.72, 16.95], [0.597, 5.828, 14.669], [8.917, 9.196, 15.47], [10.657, 7.873, 20.745], [2.688, 7.873, 20.95], [0.944, 1.052, 16.88], [10.706, 2.624, 22.704], [8.266, 9.622, 22.754], [8.266, 6.117, 22.759], [5.057, 1.022, 16.381], [6.823, 9.621, 21.232], [1.601, 4.563, 17.249], [3.373, 8.308, 17.517], [3.015, 2.622, 22.766], [10.313, 7.769, 18.733], [10.505, 1.056, 18.643], [1.284, 6.28, 19.124], [3.016, 9.622, 22.765], [0.867, 9.634, 18.832], [4.16, 7.872, 22.342], [7.938, 0.871, 20.939], [5.408, 4.379, 20.755], [2.688, 0.872, 20.952], [8.668, 3.945, 14.297], [1.575, 2.621, 21.234], [6.681, 2.699, 19.01], [7.602, 6.39, 17.44], [3.344, 0.77, 17.434], [10.707, 9.618, 22.705], [9.412, 7.868, 22.331], [10.608, 4.388, 18.624], [8.265, 2.619, 22.753], [2.095, 9.791, 16.711], [2.539, 6.362, 17.413], [1.574, 9.621, 21.233], [2.432, 2.651, 17.012], [7.938, 4.372, 20.94], [8.682, 0.625, 17.65], [5.027, 0.143, 12.728], [9.33, 5.983, 18.579], [7.935, 7.869, 20.946], [4.16, 4.371, 22.341], [10.707, 6.119, 22.702], [9.411, 4.369, 22.329], [6.606, 5.992, 19.116], [6.869, 1.932, 15.963], [5.458, 6.122, 22.716], [9.853, 5.124, 12.18], [3.015, 6.122, 22.761], [5.451, 4.34, 18.596], [3.961, 5.585, 18.386], [8.435, 8.394, 18.037], [5.46, 9.624, 22.711], [6.821, 6.119, 21.238], [9.383, 2.741, 18.923], [3.483, 6.557, 15.564], [1.313, 9.168, 14.978], [8.929, 6.405, 15.797], [6.895, 4.496, 17.035], [9.705, 4.888, 15.278], [2.879, 4.832, 13.863], [10.232, 10.563, 12.833], [9.646, 3.891, 16.766], [8.0, 9.682, 16.859], [6.572, 3.482, 13.942]]}, "run_times": ["melt and quench of 2 cells with the learned potential PET-MAD, 64 runs (155 atoms): 2,180 to 5,433 s each on 4 vCPUs (AMD EPYC, Intel Xeon).", "r²SCAN relaxation, 128 runs (155 atoms): 104 to 811 s each on 16 vCPUs (AMD EPYC, Intel Xeon).", "HSE06 single point, 4 runs (155 atoms): 494 to 588 s each on 16 vCPUs (AMD EPYC)."]}